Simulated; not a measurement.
{"formula": "InSb", "space_group": "F-43m", "property": "a dopant's or impurity's charge states, levels and formation energy", "of": {"defect": "interstitial H"}, "series": ["Guests between the atoms in InSb (F-43m)", "H between the atoms in different crystals"], "results": {"r²SCAN+rVV10": {"method": {"name": "r²SCAN+rVV10 supercell at one k-point, searched from several starting structures in PBEsol, corrected for its size, and set against HSE06's band edges, with the energies of the states that are stable or nearly so from a larger supercell of 128 atoms at four k-points", "program": "VASP 6.6.1 for the supercells and the alignment of the band edges, and our DFT code for the host's permittivities, gap in HSE06 and competing phases, with our own scripts for the search, the relaxations and the size correction", "known_error": "As it's run here, 10 levels of interstitial hydrogen were 0.07 eV from measured ones on average, or 25% of their mean depth, and mostly too deep. For impurities of all sorts it missed our pass mark in Ge, since it lacked over a fifth of the levels and it often mistook the change from one guest to another: 29 levels were 24% of the gap off on average, and mostly too high. The tests of the method as it's run here weren't blind: the calculation, and our rules for which values count, were refined after results on those cases had been seen, though nothing was fitted to them. With earlier builds and no larger supercell, a blind test passed our mark on hydrogen in eight semiconductors, whose depths were 0.07 eV from measured ones on average (17% of the mean depth). Formation energies were checked only for 8 interstitial 3d metals in Si, and were 0.43 eV (16%) from measured ones on average, and mostly too low.", "formation_energies": "They are VASP's, all lowered by 0.02 eV, which is our DFT code's difference from it on single points at a charge of +1, each with its own elements. That is because VASP's PAW files here are lighter."}, "values": {"host_band_gap_in_HSE06_eV": 0.36, "stable_charges": [1, 0], "transition_levels": [{"charges": "+1/0", "rests_on": "a hydrogen-like model with r²SCAN's band mass", "above_valence_band_eV": 0.36, "below_conduction_band_eV": 0.0, "kind": "shallow donor"}], "formation_energy_with_fermi_level_at_valence_band_top_eV": {"+1": 1.4, "0": 1.75}, "formation_energy_with_fermi_level_in_mid_gap_eV": 1.58, "growth_for_these_energies": {"favours_the_defect": "most", "chemical_potentials_from_elements_at_0_K_eV": {"H": -0.71}, "in_equilibrium_with": ["H₂ gas at 1000 K and 1 bar"]}}, "bader_charges": {"method": "Bader's partition of r²SCAN+rVV10's density in our DFT code, on VASP's structures and spins, in units of e. They are usually much smaller than formal charges.", "by_the_cell's_charge": {"+1": {"guest": -0.38, "nearest_neighbours": [{"element": "In", "count": 1, "mean_charge": 0.58, "in_the_perfect_crystal": 0.53}, {"element": "Sb", "count": 1, "mean_charge": -0.04, "in_the_perfect_crystal": -0.53}]}}}, "second_code": {"method": "Our DFT code repeated the stable states in r²SCAN+rVV10 as single points on VASP's structures and spins, with its own PAW files and its own energies of the elements. It then searched each for a lower electronic state, with the spin free and the atoms held. The structures, the band edges, any change in a larger supercell and any hydrogen-like estimate are taken from the first calculation, so those aren't checked.", "formation_energy_from_the_elements_in_mid_gap": {"VASP_eV": 0.88, "dft_eV": 0.87, "difference_as_percent": -2.0}, "search_by_charge": {"+1": "It found no state more than 0.05 eV lower."}}}, "HSE06": {"method": {"name": "HSE06 supercell at one k-point, with the atoms relaxed from where r²SCAN+rVV10 left them after a search in PBEsol, and corrected for its size, with r²SCAN+rVV10's changes of energy in a larger supercell of 128 atoms at four k-points", "program": "Our DFT code, after the semilocal runs in VASP 6.6.1, with our own scripts for the search, the relaxations and the size correction", "known_error": "As it's run here, 10 levels of interstitial hydrogen were 0.06 eV from measured ones on average, or 23% of their mean depth. For impurities of all sorts it missed our pass mark in Ge, since it lacked over a fifth of the levels and it often mistook the change from one guest to another: 30 levels were 24% of the gap off on average, and mostly too high. The tests of the method as it's run here weren't blind: the calculation, and our rules for which values count, were refined after results on those cases had been seen, though nothing was fitted to them. With an earlier build of VASP, no larger supercell and the atoms held, a blind test passed our mark on hydrogen in eight semiconductors, whose depths were 0.09 eV from measured ones on average (20% of the mean depth)."}, "values": {"host_band_gap_eV": 0.36, "stable_charges": [1, 0], "transition_levels": [{"charges": "+1/0", "rests_on": "a hydrogen-like model with r²SCAN's band mass", "above_valence_band_eV": 0.36, "below_conduction_band_eV": 0.0, "kind": "shallow donor"}]}}, "DD-RSH-CAM": {"method": {"name": "DD-RSH-CAM supercell at one k-point, with the atoms relaxed from where r²SCAN+rVV10 left them after a search in PBEsol, and corrected for its size, with r²SCAN+rVV10's changes of energy in a larger supercell of 128 atoms at four k-points", "program": "Our DFT code, after the semilocal runs in VASP 6.6.1, with our own scripts for the search, the relaxations and the size correction", "known_error": "As it's run here, 10 levels of interstitial hydrogen were 0.18 eV from measured ones on average, or 67% of their mean depth, and mostly too deep. We count that as a miss. For impurities of all sorts it missed our pass mark in Ge, since it lacked over a fifth of the levels and it often mistook the change from one guest to another: 30 levels were 23% of the gap off on average, and mostly too high. The tests of the method as it's run here weren't blind: the calculation, and our rules for which values count, were refined after results on those cases had been seen, though nothing was fitted to them. With an earlier build of VASP, no larger supercell and the atoms held, a blind test passed our mark on hydrogen in eight semiconductors, whose depths were 0.13 eV from measured ones on average (29% of the mean depth)."}, "values": {"host_band_gap_eV": 0.44, "stable_charges": [1, 0], "transition_levels": [{"charges": "+1/0", "rests_on": "a hydrogen-like model with r²SCAN's band mass", "above_valence_band_eV": 0.44, "below_conduction_band_eV": 0.0, "kind": "shallow donor"}]}}}, "formation_energy_from_the_elements_in_mid_gap": {"about": "The guest comes from its element at 0 K, and any atom that it replaces returns to its own, so no compound limits their chemical potentials. The Fermi level is in the middle of HSE06's gap, and each method has its own lowest charge there. The elements have r²SCAN's structures and magnetic orders in each method, but for weak moments and moves worth under 0.05 eV, and any change that r²SCAN found in a larger supercell is added in each. Unless it's noted otherwise, the r²SCAN and rev-vdW-DF2 values are VASP's, shifted by our DFT code's difference from it on single points in r²SCAN. The HSE06 value comes from the same code and supercells as its levels, with no dispersion forces. The rev-vdW-DF2 value comes from single points in VASP on r²SCAN's structures and spins, at each charge within 0.5 eV of the lowest in r²SCAN. HSE06's and rev-vdW-DF2's formation energies haven't been checked against measurements.", "r²SCAN+rVV10": {"program": "VASP, shifted towards our DFT code", "charge": 1, "energy_eV": 0.87}, "HSE06": {"program": "our DFT code", "charge": 1, "energy_eV": 0.93, "by_charge_with_fermi_level_at_valence_band_top_eV": {"+1": 0.75}}, "rev-vdW-DF2": {"program": "VASP, shifted towards our DFT code", "charge": 1, "energy_eV": 0.89}, "agreement": {"on_the_sign": "they agree", "spread_eV": 0.06, "spread_as_percent_of_the_mean_size": 7}}, "explaining_quantities": {"about": "These are for the first supercell, and the charges that came out stable, except those whose energy is only an estimate. Each functional relaxes from the last one's structure, and stops once it's predicted to gain under 8 meV more (16 in r²SCAN, after its first step), so distances may be a few hundredths of an Å off its own minimum, or still the last one's. One k-point can split bonds that should be equal, by as much as 6% for a soft centre in a narrow gap, and so a splitting of that size doesn't show a real distortion. A guest's move off its site may be false too. Orbitals are Kohn–Sham ones at the supercell's one k-point, which misses the band edges, and count from that functional's own valence-band top with no correction for the cell's charge, so they aren't transition levels. The nearest atoms needn't all be bonded.", "host_band_edges_on_r²SCAN+rVV10's_structure_with_the_mean_potentials_aligned": {"r²SCAN+rVV10": {"valence_band_top_eV": 0.0, "conduction_band_bottom_eV": 0.11}, "HSE06": {"valence_band_top_eV": -0.2, "conduction_band_bottom_eV": 0.16}}, "host_static_permittivity_in_HSE06_principal_values": [16.0, 16.0, 16.0], "r²SCAN+rVV10": {"moments_and_shares": "within VASP's atomic spheres", "by_charge": {"+1": {"nearest_atoms_Å": {"Sb": [1.76, 3.57], "In": [2.01, 3.58]}, "largest_move_of_a_host_atom_Å": 0.54, "the_cell's_moment_μB": 0, "highest_filled_orbital": {"eV": -0.18, "percent_on_the_guest": 0}, "lowest_empty_orbital": {"eV": 1.03, "percent_on_the_guest": 2}}}}, "HSE06": {"moments_and_shares": "Hirshfeld's and Voronoi's, in our DFT code", "by_charge": {"+1": {"nearest_atoms_Å": {"Sb": [1.75], "In": [2.06, 3.57, 3.59]}, "largest_move_of_a_host_atom_Å": 0.56, "the_cell's_moment_μB": 0, "highest_filled_orbital": {"eV": -0.24, "percent_on_the_guest": 0}, "lowest_empty_orbital": {"eV": 1.41, "percent_on_the_guest": 10}}}}, "DD-RSH-CAM": {"moments_and_shares": "Hirshfeld's and Voronoi's, in our DFT code", "by_charge": {"+1": {"nearest_atoms_Å": {"Sb": [1.75], "In": [2.05, 3.57, 3.59]}, "largest_move_of_a_host_atom_Å": 0.55, "the_cell's_moment_μB": 0, "highest_filled_orbital": {"eV": -0.22, "percent_on_the_guest": 0}, "lowest_empty_orbital": {"eV": 1.4, "percent_on_the_guest": 11}}}}}, "structure": {"host": {"relaxed_in": "r²SCAN+rVV10", "relaxed_by": "our DFT code", "cell": {"a": 6.521}, "sites": [["In", "4a", 0, 0, 0], ["Sb", "4c", 0.25, 0.25, 0.25]], "starting_structure": "a measured one from the Crystallography Open Database"}, "defect_in_r²SCAN+rVV10": {"supercell_vectors_Å": [[9.781, 0.0, -9.781], [0.0, 9.781, -9.781], [9.781, 9.781, 0.0]], "the_16_nearest_atoms_from_the_guest_by_charge_Å": {"+1": [["Sb", -0.9, -1.09, 1.05], ["In", 1.28, 1.13, -1.06], ["Sb", -0.71, 2.48, -2.47], ["In", -2.36, 0.83, 2.55], ["In", -2.37, -2.57, -0.87], ["Sb", 2.62, -0.88, -2.43], ["In", 1.08, -2.51, 2.53], ["Sb", 2.66, 2.46, 0.95], ["Sb", -3.91, 2.42, 0.84], ["Sb", -3.93, -0.83, -2.42], ["In", -2.28, 0.76, -4.06], ["In", -2.28, 4.09, -0.75], ["Sb", -0.64, 2.4, 4.12], ["Sb", -0.65, -4.13, -2.43], ["In", 0.94, -2.47, -4.05], ["In", 0.95, 4.08, 2.51]]}}}, "notes": {"on all the methods": ["Charges from +1 to −1 were calculated, in a supercell of 54 atoms whose images lie 13.8 Å apart. There, at one mean-value k-point, away from Γ, VASP relaxed 40 defect structures with PBEsol, and then, with r²SCAN+rVV10, the best at each charge that the defect held. A relaxation stops, often at its first step in the second functional, once it is predicted to gain under 4 meV more in the first or 8 meV in the second (16 after its first step), and that gain is counted. One that runs out of steps may have up to 50 meV left. The size correction (after Kumagai and Oba) uses a static permittivity of 16.0, from our DFT code's perturbation theory with HSE06. That permittivity may not be converged. Of the structures in PBEsol, 24 began from random places, at charges of +1 and −1. Where PBEsol left other forms near the best there, the lowest few were relaxed in r²SCAN+rVV10 too. Last, four in PBEsol began from the best structure of a nearby charge. That stage found no clearly lower state that is counted. Since the first supercell's size can decide between close structures, two more of them, at a charge of +1, were relaxed in r²SCAN+rVV10 in a larger one too. No clearly lower state came of that.", "With so narrow a gap in r²SCAN the bands are far from parabolic, so the band mass is rough, and so is a shallow level's depth.", "Only the nearest neighbours are listed, so longer bonds may be left out.", "Every value leaves out spin–orbit coupling.", "The host was relaxed with its symmetry kept. On a coarser k-mesh that both codes took, VASP's gap with the supercell's PAW files differs from our DFT code's in HSE06 by +0.021 eV (+5.8%), and in DD-RSH-CAM by +0.098 eV (+22.5%). The conduction-band bottom is set by our DFT code's gap, so depths below it from VASP's cells would change by as much against VASP's own.", "DD-RSH-CAM's share of exact exchange comes from the electronic permittivity in HSE06, since r²SCAN nearly closes the gap, and wasn't made self-consistent. Fitted to the screening in the random-phase approximation on r²SCAN's bands, its inverse range is 1.12 Å⁻¹.", "Spin–orbit coupling closes the host's gap in r²SCAN, or nearly does, and may invert its bands, so that gap's change may understate how far the edges move.", "The search can still miss a lower structure. In 91 settled defects of a random sample, twelve further random starting structures at each charge that they held lowered the least energy at some Fermi level by over 0.1 eV in 11, in r²SCAN's first supercell. The median of those falls was 0.4 eV (17% of the gap), and the largest 1.9 eV. Counting unstable charges too, 27 of 424 states fell by over 0.1 eV. This record's values include no such further random structures.", "To scale any error here, 0.1 eV is 28% of this crystal's gap in HSE06. The tests and other runs of ours that the methods' notes cite mostly used earlier builds of the programs."], "on r²SCAN+rVV10": ["Aligned by the mean electrostatic potential, HSE06's valence-band top lies 0.20 eV below r²SCAN+rVV10's, and its conduction-band bottom 0.05 eV above r²SCAN+rVV10's, whose gap is 0.11 eV with the supercell's settings. Spin–orbit coupling is left out, and may narrow that gap by up to a few tenths of an eV. Unless it is said below, a deep level stays put while those edges move, so its depth changes by that edge's shift.", "With r²SCAN+rVV10, VASP also relaxed the states that are stable or nearly so in a larger supercell, of 128 atoms whose images lie 18.4 Å apart, and corrected them likewise. That changed their energies by +0.07 eV at +1. In that cell they and the perfect crystal were last relaxed with four k-points in place of one, which by itself changed their energies by up to 0.03 eV. The results include those changes, while the structures are the first cell's. Any other charge takes the change of the nearest one that was repeated. Counting from the valence-band top, the first cell alone gave (+1/0) shallow, under 0.01 eV from the conduction-band bottom by a hydrogen-like model.", "The level (+1/0) is shallow: no deeper state of its electron was found by a search that began in PBEsol, and a hydrogen-like model with a calculated band mass of 0.045 free-electron masses binds it by under 0.01 eV. No negative state was found to be stable in the gap (though the crossing (+1/−1) lies only 0.24 eV inside the conduction band).", "At a charge of +1, it has 1 Sb at 1.76 Å and 1 In at 2.01 Å.", "At a charge of −1 it or the atoms near it can rearrange, but the best such structure that was found misses being stable by 0.48 eV where it comes nearest: it has 1 In at 1.84 Å, and one In atom has moved 0.9 Å towards it.", "H₂ is taken as no richer than at 1000 K and 1 bar, and all else is at 0 K.", "The chemical potentials rest on energies at 0 K in r²SCAN+rVV10, by our DFT code, of the elements, the host and any competing phases, each relaxed within its symmetry and searched for lower magnetic states in small cells. Those phases were picked from lists of known and predicted crystals by earlier calculations and learned potentials' estimates, so one may have been missed. Unmeasured cells that seem to be only the host with a little of the guest weren't counted."], "on HSE06": ["Our DFT code then relaxed the perfect cell and four of the defect's structures in HSE06, on the same lattice but without dispersion forces. The perfect cell's atoms hardly moved. The valence-band top is the perfect cell's highest level, moved by HSE06's step from its k-point to the true top, and the gap of 0.4 eV is HSE06's by our DFT code. Spin–orbit coupling is left out, and may narrow that gap by up to a few tenths of an eV.", "At each structure's end our DFT code searched for a lower electronic state, with the net spin free. The atoms were held in that search, so it can miss a state that is lower only once they have moved. For the states that count it found none more than 0.03 eV lower.", "With r²SCAN+rVV10, VASP also relaxed the states that are stable or nearly so in a larger supercell, of 128 atoms whose images lie 18.4 Å apart, and corrected them likewise. That changed their energies by +0.07 eV at +1. In that cell they and the perfect crystal were last relaxed with four k-points in place of one, which by itself changed their energies by up to 0.03 eV. HSE06 wasn't run in that cell, and its energies at those charges are given the same changes. Any other charge takes the change of the nearest one that was repeated.", "As the Fermi level rises through the gap, the defect's charge goes from +1 to 0. (+1/0) is shallow: no deeper state of its electron was found, and a hydrogen-like model with a calculated band mass of 0.045 free-electron masses binds it by under 0.01 eV. No negative state was found to be stable in the gap (though the crossing (+1/−1) lies only 0.29 eV inside the conduction band).", "Counting from the valence-band top, the study from r²SCAN+rVV10's energies, in the same gap, has (+1/0) shallow, under 0.01 eV from the conduction-band bottom by a hydrogen-like model.", "At a charge of +1, it has 1 Sb at 1.75 Å and 1 In at 2.06 Å.", "At a charge of −1 it can rearrange, but the best such structure that was found misses being stable by 0.58 eV where it comes nearest: it has 1 In at 1.84 Å, and one In atom has moved 0.9 Å towards it.", "The defect's own relaxation in HSE06 gained 0.01 eV at +1, 0.01 eV at 0 and 0.00 eV at −1.", "From H₂ gas at 1000 K and 1 bar, whatever else that would form, H⁺ costs 1.46 eV with the Fermi level at the valence-band top.", "A shallow level's depth isn't the hybrid's own, since the model takes the mass and permittivity that the study in r²SCAN used."], "on DD-RSH-CAM": ["Our DFT code then relaxed the perfect cell and four of the defect's structures in DD-RSH-CAM, on the same lattice but without dispersion forces. The perfect cell's atoms hardly moved. The valence-band top is the perfect cell's highest level, moved by DD-RSH-CAM's step from its k-point to the true top, and the gap of 0.4 eV is DD-RSH-CAM's by our DFT code. Spin–orbit coupling is left out, and may narrow that gap by up to a few tenths of an eV. DD-RSH-CAM's share of exact exchange falls from 100% at short range to 7% at long range, which is the inverse of the crystal's electronic permittivity, and is half way between at 0.4 Å.", "At each structure's end our DFT code searched for a lower electronic state, with the net spin free. The atoms were held in that search, so it can miss a state that is lower only once they have moved. For the states that count it found none more than 0.03 eV lower.", "With r²SCAN+rVV10, VASP also relaxed the states that are stable or nearly so in a larger supercell, of 128 atoms whose images lie 18.4 Å apart, and corrected them likewise. That changed their energies by +0.07 eV at +1. In that cell they and the perfect crystal were last relaxed with four k-points in place of one, which by itself changed their energies by up to 0.03 eV. DD-RSH-CAM wasn't run in that cell, and its energies at those charges are given the same changes. Any other charge takes the change of the nearest one that was repeated.", "As the Fermi level rises through the gap, the defect's charge goes from +1 to 0. (+1/0) is shallow: no deeper state of its electron was found, and a hydrogen-like model with a calculated band mass of 0.045 free-electron masses binds it by under 0.01 eV. No negative state was found to be stable in the gap (though the crossing (+1/−1) lies only 0.17 eV inside the conduction band).", "Counting from the valence-band top, the study from r²SCAN+rVV10's energies, in HSE06's gap of 0.4 eV, has (+1/0) shallow, under 0.01 eV from the conduction-band bottom by a hydrogen-like model.", "At a charge of +1, it has 1 Sb at 1.75 Å and 1 In at 2.05 Å.", "At a charge of −1 it can rearrange, but the best such structure that was found misses being stable by 0.35 eV where it comes nearest: it has 1 In at 1.84 Å, and one In atom has moved 0.9 Å towards it.", "The defect's own relaxation in DD-RSH-CAM gained 0.01 eV at +1, 0.01 eV at 0 and 0.00 eV at −1.", "From H₂ gas at 1000 K and 1 bar, whatever else that would form, H⁺ costs 1.52 eV with the Fermi level at the valence-band top.", "A shallow level's depth isn't the hybrid's own, since the model takes the mass and permittivity that the study in r²SCAN used."]}, "run_times": ["HSE06 single point, with a search for lower states, in our DFT code (54 atoms): 668 s on 8 vCPUs (Intel Xeon).", "HSE06 relaxation, with a search for lower states, in our DFT code, 5 runs (54 to 55 atoms): 361 to 5,762 s each on 8 vCPUs (Intel Xeon).", "HSE06 band edges of the host in our DFT code (2 atoms): 8 s on 16 vCPUs (AMD EPYC).", "DD-RSH-CAM single point, with a search for lower states, in our DFT code (54 atoms): 1,145 s on 8 vCPUs (Intel Xeon).", "DD-RSH-CAM relaxation, with a search for lower states, in our DFT code, 5 runs (54 to 55 atoms): 471 to 4,328 s each on 8 vCPUs (AMD EPYC, Intel Xeon).", "DD-RSH-CAM band edges of the host in our DFT code (2 atoms): 21 s on 16 vCPUs (Intel Xeon).", "HSE06 single point of a reference in our DFT code (2 atoms): 5 s on 8 vCPUs (AMD EPYC).", "DD-RSH-CAM single point of a reference in our DFT code (2 atoms): 20 s on 8 vCPUs (Intel Xeon).", "r²SCAN+rVV10 single point, with a search for lower states, in our DFT code, 2 runs (54 to 55 atoms): 98 to 113 s each on 8 vCPUs (AMD EPYC, Intel Xeon).", "r²SCAN+rVV10 single point of a reference in our DFT code (2 atoms): 4 s on 8 vCPUs (AMD EPYC)."]}